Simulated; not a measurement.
{"formula": "MnFeRuAs", "space_group": "F-43m", "property": "magnetic ground state among collinear orders", "method": {"name": "r²SCAN", "program": "dft", "known_error": "On metals of V to Ni other than oxides and halides in our tests, it told rightly whether a magnet has a net moment or is an antiferromagnet in 82 of 96, made strong magnets' net moments 14% too large on average, and gave moments to 13 of 22 that have no magnetic order. Its competing phases and elements may have used any of our builds. Put on one zero, their energies agreed within 0.13 meV per atom in nine of ten, but about one magnetic run in fifty ended in another state."}, "notes": ["The moments are spins alone, and a site's is that within a sphere whose radius is about 0.4 of its atom's shortest bond.", "r²SCAN puts the magnetic metals Cr, Fe and Co too low in energy beside many of their compounds, so one that has been made can seem unstable, most of all where that element is among its competing phases.", "Plain r²SCAN's moments in the antiferromagnetic metals that we tested were about right where the measured ones are large, but 1 to 2 μB too high where those are about 2 μB or less. Plain r²SCAN also gives moments, small or large, to many metals that have no magnetic order."], "caution": "Some of these results are doubtful; see the notes after them.", "values": {"magnetic_order": "antiferromagnetic", "kind_of_order_is_decided_in_this_method": true, "net_moment_μB_per_formula_unit": 0.0, "site_moments_μB": {"Mn": [3.33, -3.33], "Fe": [1.92, -1.92]}, "list_of_orders": [{"order": "the ground state's order (spins opposed in 1/4 of the Fe–Mn pairs at 2.55 Å, half of the Mn–Mn pairs at 4.16 Å, half of the Fe–Fe pairs at 4.16 Å and 3/4 of the Fe–Mn pairs at 4.88 Å)", "energy_meV_per_magnetic_atom": -56}, {"order": "spins opposed in 1/4 of the Fe–Mn pairs at 2.55 Å, half of the Mn–Mn pairs at 4.16 Å, half of the Fe–Fe pairs at 4.16 Å and 7/12 of the Fe–Mn pairs at 4.88 Å", "energy_meV_per_magnetic_atom": -23}, {"order": "spins opposed in 1/4 of the Fe–Mn pairs at 2.55 Å, half of the Mn–Mn pairs at 4.16 Å, none of the Fe–Fe pairs at 4.16 Å and 1/4 of the Fe–Mn pairs at 4.88 Å", "energy_meV_per_magnetic_atom": -9.8}, {"order": "parallel spins", "energy_meV_per_magnetic_atom": 0}, {"order": "Fe opposed to Mn (spins opposed in all of the Fe–Mn pairs at 2.55 Å, none of the Mn–Mn pairs at 4.16 Å, none of the Fe–Fe pairs at 4.16 Å and all of the Fe–Mn pairs at 4.88 Å) (2.5 μB on Fe)", "energy_meV_per_magnetic_atom": 160}]}, "structure": {"cell": {"a": 5.904}, "sites": [["Mn", "4a", 0, 0, 0], ["Fe", "4c", 0.25, 0.25, 0.25], ["Ru", "4d", 0.75, 0.75, 0.75], ["As", "4b", 0.5, 0.5, 0.5]], "relaxed_in": "r²SCAN", "starting_structure": "a calculated one from the Open Quantum Materials Database"}, "ground_state": {"method": "r²SCAN", "program": "dft", "energy_above_hull_meV_per_atom": 233}, "notes_on_the_results": {"notes": ["By their coarse meshes of k-points, the list's energies can be several meV off.", "Spins are opposed in 1/4 of the Fe–Mn pairs at 2.56 Å.", "This is the lowest state found from 14 collinear starts. The list's distances and energies, per Mn or Fe atom, are from rougher runs with fewer k-points, on the structure relaxed from parallel spins. With the two compared states relaxed and with the full k-points, this state lies 70 meV per Mn or Fe atom below parallel spins. The list leaves out further states, from −9.1 up.", "In its magnetic order, a distortion strains the crystal by up to 1.5% and shifts atoms by up to 0.05 Å, which is averaged out in the structure that is given."]}}